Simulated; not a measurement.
{"material": "amorphous Mg₀.₆Hf₀.₄O₀.₈₅N₀.₃₇ on SiGe", "family": "amorphous insulators on silicon, germanium and other cubic channels", "design": {"channel": "SiGe", "host": "Mg", "guest": "Hf", "share": 0.4, "nitrogen": 0.3}, "what": "one periodic stack of amorphous Mg₀.₆Hf₀.₄O₀.₈₅N₀.₃₇ and SiGe(001), with two interfaces", "formula": "Hf26Mg39Ge44N28O65Si44", "method": "A stack is periodic, with two abrupt interfaces on SiGe(001), and has no native oxide, interlayer, hydrogen or fixed charge. The insulator has just enough extra anions to take the electrons of the faces' cut bonds. The channel is an unstrained, ordered cell of eight atoms, and not a random alloy. The insulator was melted and quenched between the faces by the learned potential PET-MAD, with every mass set to 25 u, under restraints that keep the channel whole, its back bonds free of anions, the anions apart and the film unpolarised. Then r²SCAN relaxed it for up to about eight steps at one k-point, with the channel's inner planes held, and lined up the two sides by the potentials at their atoms. The insulator's edges are medians over 6 cells of the glass alone, which PET-MAD quenched and r²SCAN relaxed. They are from PBE0 with 1/ε∞ of exact exchange, in one snapshot of PET-MAD's zero-point and 300 K vibrations. The channel's edges are HSE06's at r²SCAN's lattice, with the valence edge raised as spin–orbit coupling raises r²SCAN's. The code is our DFT code, but for the channel's lattice and spin–orbit shift and the glass's ε∞, which are VASP's.", "check_against_measurements": {"summary": "This method failed its check, against internal photoemission from one group on 12 channels and photoemission from seven groups on silicon. Between channels, a change in the insulator's conduction edge over the channel's valence edge was 0.68 eV off (root mean square), where 0.5 was allowed and predicting no change gives 0.70. A change of insulator was 0.69 eV off for electrons, against 0.64, and 0.87 for holes, against 0.92. Without silica, both were about twice as far off as predicting no change. Against internal photoemission, the conduction edges of insulators other than silica lay 0.5 eV too low on silicon, on average, and 0.5 eV too high on germanium. Barriers for holes were 0.7 eV too high on average, and Al₂O₃'s and HfO₂'s on silicon 0.9 to 2.3 eV too high. Nine of the alloy channels weren't compared, SiGe among them. The channel's gap, which the barrier for electrons subtracts, is unchecked, as are the density, the permittivity and the bonds.", "properties": {}}, "caveats": ["The potential feels no long-range field, and it sets where the ions near the interface end up, and so the interface's dipole. Melting eight pairs again in r²SCAN moved their mean barriers by up to 0.7 eV, and the standard errors leave that out.", "A stack has a gap if r²SCAN gives it over 0.3 eV at its one k-point. The others are averaged in, and the mean is unsound if they are the majority.", "By our own rule, a cell is partly crystallised if its cations' strongest Bragg peak is over half a perfect crystal's. Glassy ones have 0.15 to 0.4 of it, and some lie between.", "The hybrid's gaps of these glasses can miss those of real films by about 2 eV either way. Silica's is 9.9 eV against a measured 8.9 (Afanas'ev and Stesmans, 2000)."], "this_stack": {"electron_barrier_ev": 1.579, "hole_barrier_ev": 1.857, "r2scan_gap_at_one_k_point_ev": 0.717}, "mean_of_all_stacks": {"electron_barrier_ev": 1.57, "hole_barrier_ev": 1.868, "percent_with_a_gap": 70.0}, "partly_crystallised": false, "strongest_bragg_peak_of_the_cations": 0.218, "mean_atom_of_the_channel_faces": {"bonds_to_insulator_anions": 1.875, "bonds_to_insulator_cations": 0.188, "bonds_along_the_face": 0.0, "share_with_under_four_bonds": 0.125}, "largest_force_left_ev_angstrom": 0.114, "quench_ps": 13.8, "structure_from_learned_potential": {"lattice_angstrom": [[11.106, 0.0, 0.0], [0.0, 11.106, 0.0], [0.0, 0.0, 32.041]], "sites_fractional": [["Si", 0.0131, 0.9866, 0.4378], ["Ge", 0.264, 0.2881, 0.4398], ["Si", 0.9891, 0.4797, 0.4417], ["Ge", 0.2791, 0.7843, 0.4226], ["Si", 0.4995, 0.9886, 0.4342], ["Ge", 0.7734, 0.2822, 0.4377], ["Si", 0.4729, 0.5029, 0.4366], ["Ge", 0.7937, 0.7858, 0.433], ["Si", 0.1179, 0.3788, 0.3914], ["Ge", 0.385, 0.142, 0.3961], ["Si", 0.1277, 0.8921, 0.385], ["Ge", 0.3851, 0.626, 0.3844], ["Si", 0.6228, 0.3891, 0.3952], ["Ge", 0.884, 0.1243, 0.3958], ["Si", 0.6358, 0.8838, 0.3893], ["Ge", 0.8865, 0.62, 0.3936], ["Si", 0.003, 0.2484, 0.3487], ["Ge", 0.26, 0.0167, 0.3468], ["Si", 0.0064, 0.7494, 0.3477], ["Ge", 0.2434, 0.5011, 0.3465], ["Si", 0.5107, 0.2563, 0.3494], ["Ge", 0.7553, 0.0111, 0.3471], ["Si", 0.5131, 0.7568, 0.3458], ["Ge", 0.7482, 0.5064, 0.3489], ["Si", 0.1223, 0.125, 0.3033], ["Ge", 0.3778, 0.375, 0.3033], ["Si", 0.1223, 0.625, 0.3033], ["Ge", 0.3778, 0.875, 0.3033], ["Si", 0.6223, 0.125, 0.3033], ["Ge", 0.8778, 0.375, 0.3033], ["Si", 0.6223, 0.625, 0.3033], ["Ge", 0.8778, 0.875, 0.3033], ["Si", 0.0027, 0.0, 0.26], ["Ge", 0.2472, 0.25, 0.26], ["Si", 0.0027, 0.5, 0.26], ["Ge", 0.2472, 0.75, 0.26], ["Si", 0.5027, 0.0, 0.26], ["Ge", 0.7472, 0.25, 0.26], ["Si", 0.5027, 0.5, 0.26], ["Ge", 0.7472, 0.75, 0.26], ["Si", 0.1223, 0.375, 0.2166], ["Ge", 0.3778, 0.125, 0.2166], ["Si", 0.1223, 0.875, 0.2166], ["Ge", 0.3778, 0.625, 0.2166], ["Si", 0.6223, 0.375, 0.2166], ["Ge", 0.8778, 0.125, 0.2166], ["Si", 0.6223, 0.875, 0.2166], ["Ge", 0.8778, 0.625, 0.2166], ["Si", 0.0027, 0.25, 0.1733], ["Ge", 0.2472, 0.0, 0.1733], ["Si", 0.0027, 0.75, 0.1733], ["Ge", 0.2472, 0.5, 0.1733], ["Si", 0.5027, 0.25, 0.1733], ["Ge", 0.7472, 0.0, 0.1733], ["Si", 0.5027, 0.75, 0.1733], ["Ge", 0.7472, 0.5, 0.1733], ["Si", 0.1223, 0.125, 0.13], ["Ge", 0.3778, 0.375, 0.13], ["Si", 0.1223, 0.625, 0.13], ["Ge", 0.3778, 0.875, 0.13], ["Si", 0.6223, 0.125, 0.13], ["Ge", 0.8778, 0.375, 0.13], ["Si", 0.6223, 0.625, 0.13], ["Ge", 0.8778, 0.875, 0.13], ["Si", 0.0007, 0.0026, 0.0859], ["Ge", 0.2449, 0.254, 0.0848], ["Si", 0.9993, 0.5067, 0.0869], ["Ge", 0.2527, 0.7422, 0.0861], ["Si", 0.5006, 0.0024, 0.0895], ["Ge", 0.746, 0.2497, 0.0862], ["Si", 0.5048, 0.4993, 0.0836], ["Ge", 0.747, 0.751, 0.0839], ["Si", 0.115, 0.3851, 0.043], ["Ge", 0.3824, 0.1255, 0.0456], ["Si", 0.1333, 0.881, 0.047], ["Ge", 0.3733, 0.6142, 0.038], ["Si", 0.6285, 0.3735, 0.0398], ["Ge", 0.867, 0.1209, 0.0416], ["Si", 0.6086, 0.8788, 0.0451], ["Ge", 0.8943, 0.6397, 0.0398], ["Si", 0.9761, 0.2687, 0.0038], ["Ge", 0.2694, 0.9885, 0.0012], ["Si", 0.0439, 0.7591, 0.9967], ["Ge", 0.2075, 0.5272, 0.991], ["Si", 0.5182, 0.2256, 0.9999], ["Ge", 0.7086, 0.018, 0.997], ["Si", 0.4677, 0.7752, 0.0006], ["Ge", 0.785, 0.4893, 0.9975], ["Mg", 0.0984, 0.756, 0.6832], ["O", 0.6182, 0.3907, 0.7421], ["N", 0.8131, 0.7074, 0.6058], ["Hf", 0.7622, 0.3277, 0.5347], ["Mg", 0.0947, 0.0314, 0.6931], ["Mg", 0.4419, 0.824, 0.8496], ["O", 0.7059, 0.6091, 0.685], ["Hf", 0.1464, 0.542, 0.8891], ["O", 0.6852, 0.242, 0.4835], ["O", 0.0977, 0.8439, 0.541], ["N", 0.3132, 0.5355, 0.5439], ["Mg", 0.5399, 0.92, 0.9386], ["O", 0.1924, 0.9556, 0.9069], ["Hf", 0.5357, 0.378, 0.5987], ["O", 0.5626, 0.0019, 0.4793], ["O", 0.3758, 0.2934, 0.5947], ["O", 0.2284, 0.1041, 0.831], ["N", 0.82, 0.2499, 0.7119], ["Hf", 0.9487, 0.4393, 0.8151], ["Mg", 0.8474, 0.4574, 0.901], ["O", 0.3059, 0.785, 0.5994], ["N", 0.8969, 0.3712, 0.464], ["O", 0.0545, 0.3074, 0.7806], ["Hf", 0.3609, 0.3497, 0.9151], ["Hf", 0.3307, 0.0357, 0.7747], ["O", 0.197, 0.0985, 0.7377], ["O", 0.8083, 0.7872, 0.8786], ["Hf", 0.622, 0.031, 0.8188], ["N", 0.0619, 0.8474, 0.8238], ["O", 0.223, 0.7576, 0.4753], ["Mg", 0.9302, 0.9262, 0.7848], ["Mg", 0.4582, 0.9631, 0.6749], ["O", 0.3009, 0.288, 0.785], ["Hf", 0.7717, 0.4245, 0.6996], ["O", 0.9407, 0.021, 0.7282], ["O", 0.7709, 0.3028, 0.9005], ["N", 0.2642, 0.6813, 0.8735], ["O", 0.4819, 0.1256, 0.7956], ["Mg", 0.4983, 0.5837, 0.5351], ["N", 0.1463, 0.6724, 0.9715], ["O", 0.7868, 0.9615, 0.6493], ["O", 0.7148, 0.0768, 0.8698], ["Hf", 0.206, 0.9531, 0.5995], ["Hf", 0.2039, 0.2886, 0.7294], ["N", 0.3506, 0.4244, 0.4521], ["O", 0.7193, 0.7609, 0.4811], ["O", 0.1751, 0.721, 0.7442], ["O", 0.5525, 0.7366, 0.9615], ["Mg", 0.2501, 0.7955, 0.9287], ["Hf", 0.6906, 0.1211, 0.621], ["Hf", 0.2717, 0.6122, 0.5998], ["Mg", 0.2292, 0.9352, 0.504], ["O", 0.9134, 0.6769, 0.5307], ["O", 0.4007, 0.8775, 0.4474], ["Mg", 0.8099, 0.9555, 0.9002], ["Hf", 0.7933, 0.6887, 0.7388], ["O", 0.8038, 0.5356, 0.8408], ["N", 0.5426, 0.8104, 0.6408], ["Mg", 0.9428, 0.2589, 0.6648], ["O", 0.0403, 0.1873, 0.9681], ["O", 0.3389, 0.9635, 0.5501], ["O", 0.5557, 0.6793, 0.8713], ["O", 0.6214, 0.4626, 0.5505], ["O", 0.8571, 0.9206, 0.5604], ["N", 0.6264, 0.3544, 0.6548], ["Mg", 0.6325, 0.2009, 0.9092], ["Mg", 0.0461, 0.5915, 0.7474], ["N", 0.3718, 0.8749, 0.9762], ["Hf", 0.4782, 0.8687, 0.5821], ["N", 0.6026, 0.1259, 0.9717], ["N", 0.2046, 0.4442, 0.9412], ["N", 0.6938, 0.8371, 0.7201], ["O", 0.872, 0.1647, 0.6198], ["Mg", 0.5899, 0.6034, 0.9268], ["O", 0.5006, 0.6068, 0.472], ["O", 0.5233, 0.4401, 0.8177], ["Mg", 0.3385, 0.0769, 0.8861], ["O", 0.1647, 0.4688, 0.7255], ["O", 0.4715, 0.9603, 0.8854], ["Mg", 0.2821, 0.6054, 0.7162], ["Hf", 0.7612, 0.7727, 0.548], ["Hf", 0.1798, 0.2852, 0.8349], ["O", 0.7607, 0.5631, 0.946], ["Mg", 0.9955, 0.2368, 0.5763], ["O", 0.077, 0.5872, 0.5919], ["Mg", 0.6123, 0.1058, 0.5253], ["N", 0.6004, 0.0959, 0.6801], ["O", 0.4415, 0.5385, 0.6186], ["Hf", 0.5087, 0.7833, 0.7547], ["Mg", 0.6944, 0.4358, 0.8008], ["O", 0.201, 0.6123, 0.6617], ["O", 0.9737, 0.8418, 0.9615], ["O", 0.8444, 0.7654, 0.7942], ["O", 0.466, 0.2264, 0.8817], ["Mg", 0.0909, 0.297, 0.9252], ["O", 0.1124, 0.3243, 0.5391], ["O", 0.9605, 0.0467, 0.8977], ["Hf", 0.6958, 0.7178, 0.8329], ["Mg", 0.9744, 0.0179, 0.5291], ["N", 0.1247, 0.2618, 0.6696], ["N", 0.0269, 0.3709, 0.8679], ["O", 0.6516, 0.624, 0.7778], ["O", 0.9777, 0.6105, 0.8973], ["Mg", 0.2797, 0.356, 0.5479], ["O", 0.6032, 0.0054, 0.5808], ["O", 0.864, 0.5035, 0.7525], ["O", 0.9509, 0.6999, 0.7104], ["Hf", 0.0349, 0.7405, 0.4921], ["Mg", 0.8613, 0.1906, 0.8648], ["Hf", 0.5511, 0.2628, 0.7016], ["O", 0.4712, 0.4899, 0.9089], ["Mg", 0.0358, 0.2372, 0.4904], ["N", 0.6476, 0.236, 0.5725], ["Mg", 0.1002, 0.4611, 0.6654], ["O", 0.8188, 0.3042, 0.8087], ["O", 0.8922, 0.4109, 0.5683], ["O", 0.4303, 0.3019, 0.97], ["N", 0.5656, 0.7568, 0.5453], ["O", 0.0624, 0.5871, 0.8109], ["N", 0.9333, 0.8594, 0.4548], ["N", 0.2811, 0.4266, 0.8564], ["N", 0.4124, 0.9219, 0.7342], ["O", 0.7236, 0.9263, 0.9512], ["N", 0.7472, 0.064, 0.7753], ["O", 0.4549, 0.6276, 0.7164], ["Hf", 0.4121, 0.5621, 0.8507], ["Mg", 0.5052, 0.5253, 0.7632], ["Mg", 0.8866, 0.5395, 0.6098], ["Mg", 0.9543, 0.7129, 0.8441], ["O", 0.3203, 0.0346, 0.6389], ["Mg", 0.9981, 0.7536, 0.5867], ["O", 0.3719, 0.2761, 0.6976], ["Mg", 0.5445, 0.7857, 0.4831], ["O", 0.3077, 0.8962, 0.8146], ["Mg", 0.0602, 0.0127, 0.9479], ["Hf", 0.7472, 0.0127, 0.7132], ["Mg", 0.2935, 0.2133, 0.6424], ["Hf", 0.2138, 0.7421, 0.8068], ["Mg", 0.0346, 0.488, 0.5394], ["O", 0.0784, 0.0714, 0.5791], ["Mg", 0.8705, 0.7146, 0.9313], ["Mg", 0.4469, 0.2844, 0.822], ["O", 0.8946, 0.1875, 0.5282], ["O", 0.2247, 0.2202, 0.8975], ["N", 0.088, 0.0503, 0.4779], ["Mg", 0.524, 0.6265, 0.6616], ["N", 0.0774, 0.8966, 0.6437], ["O", 0.9183, 0.443, 0.6607], ["O", 0.8984, 0.3777, 0.9798], ["Hf", 0.0923, 0.9974, 0.8549], ["Mg", 0.2597, 0.5649, 0.4851], ["N", 0.5905, 0.8544, 0.8099], ["Hf", 0.7175, 0.7893, 0.6528], ["O", 0.9687, 0.0915, 0.8173], ["Mg", 0.9356, 0.993, 0.6152], ["Hf", 0.8917, 0.1859, 0.767], ["N", 0.0717, 0.5574, 0.4777], ["N", 0.3963, 0.6679, 0.7965]]}, "structure_after_r2scan": {"lattice_angstrom": [[11.106, 0.0, 0.0], [0.0, 11.106, 0.0], [0.0, 0.0, 32.041]], "sites_fractional": [["Si", 0.0126, 0.9803, 0.4368], ["Ge", 0.275, 0.2875, 0.4237], ["Si", 0.9849, 0.4711, 0.4415], ["Ge", 0.2766, 0.7741, 0.4218], ["Si", 0.4983, 0.976, 0.4333], ["Ge", 0.7704, 0.2738, 0.4376], ["Si", 0.4728, 0.4898, 0.4353], ["Ge", 0.7894, 0.7845, 0.4331], ["Si", 0.1075, 0.3761, 0.3894], ["Ge", 0.3899, 0.1247, 0.3923], ["Si", 0.1271, 0.8853, 0.3849], ["Ge", 0.3846, 0.6191, 0.3845], ["Si", 0.6247, 0.3818, 0.395], ["Ge", 0.88, 0.1177, 0.3962], ["Si", 0.636, 0.8789, 0.3884], ["Ge", 0.8823, 0.6172, 0.395], ["Si", 0.9969, 0.2424, 0.3476], ["Ge", 0.2553, 0.0096, 0.3453], ["Si", 0.0033, 0.7458, 0.3477], ["Ge", 0.2422, 0.4973, 0.3458], ["Si", 0.5107, 0.2546, 0.3483], ["Ge", 0.7531, 0.0078, 0.3462], ["Si", 0.5103, 0.7532, 0.3456], ["Ge", 0.747, 0.5037, 0.3484], ["Si", 0.1223, 0.125, 0.3033], ["Ge", 0.3778, 0.375, 0.3033], ["Si", 0.1223, 0.625, 0.3033], ["Ge", 0.3778, 0.875, 0.3033], ["Si", 0.6223, 0.125, 0.3033], ["Ge", 0.8778, 0.375, 0.3033], ["Si", 0.6223, 0.625, 0.3033], ["Ge", 0.8778, 0.875, 0.3033], ["Si", 0.0027, 0.0, 0.26], ["Ge", 0.2472, 0.25, 0.26], ["Si", 0.0027, 0.5, 0.26], ["Ge", 0.2472, 0.75, 0.26], ["Si", 0.5027, 0.0, 0.26], ["Ge", 0.7472, 0.25, 0.26], ["Si", 0.5027, 0.5, 0.26], ["Ge", 0.7472, 0.75, 0.26], ["Si", 0.1223, 0.375, 0.2166], ["Ge", 0.3778, 0.125, 0.2166], ["Si", 0.1223, 0.875, 0.2166], ["Ge", 0.3778, 0.625, 0.2166], ["Si", 0.6223, 0.375, 0.2166], ["Ge", 0.8778, 0.125, 0.2166], ["Si", 0.6223, 0.875, 0.2166], ["Ge", 0.8778, 0.625, 0.2166], ["Si", 0.0027, 0.25, 0.1733], ["Ge", 0.2472, 0.0, 0.1733], ["Si", 0.0027, 0.75, 0.1733], ["Ge", 0.2472, 0.5, 0.1733], ["Si", 0.5027, 0.25, 0.1733], ["Ge", 0.7472, 0.0, 0.1733], ["Si", 0.5027, 0.75, 0.1733], ["Ge", 0.7472, 0.5, 0.1733], ["Si", 0.1223, 0.125, 0.13], ["Ge", 0.3778, 0.375, 0.13], ["Si", 0.1223, 0.625, 0.13], ["Ge", 0.3778, 0.875, 0.13], ["Si", 0.6223, 0.125, 0.13], ["Ge", 0.8778, 0.375, 0.13], ["Si", 0.6223, 0.625, 0.13], ["Ge", 0.8778, 0.875, 0.13], ["Si", 0.9969, 0.0043, 0.0866], ["Ge", 0.2422, 0.2554, 0.0863], ["Si", 1.0, 0.5033, 0.0867], ["Ge", 0.2529, 0.7412, 0.0859], ["Si", 0.5028, 0.9979, 0.0896], ["Ge", 0.7448, 0.2493, 0.0864], ["Si", 0.5036, 0.4986, 0.0841], ["Ge", 0.7493, 0.7483, 0.0845], ["Si", 0.1116, 0.3776, 0.0426], ["Ge", 0.3842, 0.1317, 0.048], ["Si", 0.1183, 0.8749, 0.0468], ["Ge", 0.3655, 0.6036, 0.0382], ["Si", 0.6254, 0.3717, 0.0397], ["Ge", 0.8595, 0.1141, 0.0416], ["Si", 0.6093, 0.8702, 0.0453], ["Ge", 0.8914, 0.6335, 0.0392], ["Si", 0.9727, 0.2572, 0.0049], ["Ge", 0.2877, 0.9648, 0.015], ["Si", 0.0372, 0.7488, 0.9958], ["Ge", 0.1982, 0.5189, 0.9906], ["Si", 0.5158, 0.2266, 0.0003], ["Ge", 0.6976, 0.0132, 0.9966], ["Si", 0.4694, 0.7596, 0.0039], ["Ge", 0.7849, 0.4787, 0.9973], ["Mg", 0.0939, 0.7374, 0.6819], ["O", 0.6173, 0.3759, 0.7429], ["N", 0.8055, 0.6878, 0.6037], ["Hf", 0.7536, 0.3138, 0.5365], ["Mg", 0.0961, 0.0191, 0.692], ["Mg", 0.4351, 0.8037, 0.8486], ["O", 0.705, 0.5948, 0.6848], ["Hf", 0.1425, 0.5303, 0.8879], ["O", 0.6813, 0.237, 0.4834], ["O", 0.0924, 0.8297, 0.538], ["N", 0.3039, 0.5151, 0.5429], ["Mg", 0.5308, 0.897, 0.9404], ["O", 0.1711, 0.9508, 0.9123], ["Hf", 0.5306, 0.3599, 0.6003], ["O", 0.5537, 0.0041, 0.4778], ["O", 0.369, 0.2771, 0.5968], ["O", 0.2229, 0.0828, 0.834], ["N", 0.8106, 0.2336, 0.7111], ["Hf", 0.9441, 0.4237, 0.8139], ["Mg", 0.8413, 0.4423, 0.8991], ["O", 0.3009, 0.7677, 0.5982], ["N", 0.897, 0.3588, 0.4626], ["O", 0.051, 0.2908, 0.7802], ["Hf", 0.3513, 0.3357, 0.9163], ["Hf", 0.3294, 0.0256, 0.7757], ["O", 0.195, 0.0797, 0.7382], ["O", 0.8019, 0.771, 0.8788], ["Hf", 0.624, 0.0164, 0.8138], ["N", 0.059, 0.834, 0.8245], ["O", 0.2202, 0.7455, 0.4739], ["Mg", 0.9264, 0.913, 0.7839], ["Mg", 0.4594, 0.9495, 0.6742], ["O", 0.296, 0.2581, 0.7868], ["Hf", 0.7696, 0.4123, 0.6996], ["O", 0.9415, 0.0097, 0.7259], ["O", 0.7604, 0.2895, 0.8982], ["N", 0.2612, 0.6674, 0.8721], ["O", 0.4829, 0.1141, 0.7965], ["Mg", 0.4902, 0.5622, 0.5376], ["N", 0.1418, 0.6647, 0.9718], ["O", 0.789, 0.9381, 0.6485], ["O", 0.6969, 0.0603, 0.8682], ["Hf", 0.2056, 0.9387, 0.5999], ["Hf", 0.2034, 0.27, 0.7313], ["N", 0.3468, 0.4101, 0.4492], ["O", 0.7095, 0.7643, 0.4804], ["O", 0.1729, 0.7044, 0.743], ["O", 0.5425, 0.7196, 0.9622], ["Mg", 0.2693, 0.8035, 0.9233], ["Hf", 0.6921, 0.0891, 0.6175], ["Hf", 0.2636, 0.5959, 0.5989], ["Mg", 0.2237, 0.9227, 0.504], ["O", 0.9002, 0.671, 0.5266], ["O", 0.403, 0.8627, 0.4458], ["Mg", 0.7936, 0.9396, 0.8985], ["Hf", 0.7909, 0.6752, 0.7393], ["O", 0.7996, 0.52, 0.8401], ["N", 0.5404, 0.7944, 0.6398], ["Mg", 0.937, 0.2393, 0.6648], ["O", 0.0374, 0.173, 0.9694], ["O", 0.3351, 0.9483, 0.5498], ["O", 0.5522, 0.6615, 0.8714], ["O", 0.6171, 0.4434, 0.5519], ["O", 0.861, 0.903, 0.5621], ["N", 0.6155, 0.3575, 0.657], ["Mg", 0.6236, 0.1882, 0.9088], ["Mg", 0.044, 0.5758, 0.7472], ["N", 0.3736, 0.8666, 0.9823], ["Hf", 0.4741, 0.8488, 0.5809], ["N", 0.5971, 0.1257, 0.9723], ["N", 0.1965, 0.4335, 0.9412], ["N", 0.6914, 0.8225, 0.7195], ["O", 0.8706, 0.1452, 0.6191], ["Mg", 0.5835, 0.5862, 0.9272], ["O", 0.4972, 0.5849, 0.4732], ["O", 0.5172, 0.4223, 0.8177], ["Mg", 0.322, 0.0605, 0.8895], ["O", 0.165, 0.4504, 0.7265], ["O", 0.4172, 0.91, 0.8959], ["Mg", 0.2798, 0.5887, 0.7153], ["Hf", 0.7527, 0.7628, 0.5477], ["Hf", 0.1721, 0.2665, 0.8368], ["O", 0.7566, 0.5478, 0.9455], ["Mg", 0.9906, 0.2175, 0.5749], ["O", 0.0691, 0.5765, 0.5885], ["Mg", 0.6125, 0.0925, 0.5242], ["N", 0.6038, 0.0827, 0.6757], ["O", 0.4355, 0.5254, 0.6156], ["Hf", 0.5071, 0.7719, 0.7538], ["Mg", 0.6885, 0.417, 0.8012], ["O", 0.195, 0.589, 0.6603], ["O", 0.9603, 0.829, 0.9617], ["O", 0.8406, 0.7519, 0.7944], ["O", 0.453, 0.2037, 0.8843], ["Mg", 0.0801, 0.2876, 0.926], ["O", 0.1087, 0.3036, 0.536], ["O", 0.9405, 0.0342, 0.8971], ["Hf", 0.6911, 0.7003, 0.8329], ["Mg", 0.9727, 0.9999, 0.5284], ["N", 0.1207, 0.2397, 0.6717], ["N", 0.0186, 0.3551, 0.8677], ["O", 0.6497, 0.6087, 0.7776], ["O", 0.9738, 0.5961, 0.8966], ["Mg", 0.2728, 0.3372, 0.5499], ["O", 0.6101, 0.9766, 0.5752], ["O", 0.8646, 0.4885, 0.7521], ["O", 0.9475, 0.684, 0.7099], ["Hf", 0.0292, 0.7274, 0.4902], ["Mg", 0.8512, 0.177, 0.8632], ["Hf", 0.5541, 0.2492, 0.7015], ["O", 0.4656, 0.4718, 0.909], ["Mg", 0.0188, 0.2214, 0.4897], ["N", 0.642, 0.2168, 0.5739], ["Mg", 0.0974, 0.4365, 0.6678], ["O", 0.8147, 0.2868, 0.8075], ["O", 0.8917, 0.3927, 0.5672], ["O", 0.4174, 0.2951, 0.9723], ["N", 0.5565, 0.7346, 0.5445], ["O", 0.0586, 0.5719, 0.8109], ["N", 0.9315, 0.855, 0.4544], ["N", 0.2753, 0.4094, 0.8562], ["N", 0.4202, 0.9173, 0.7348], ["O", 0.7088, 0.9218, 0.9503], ["N", 0.7543, 0.0421, 0.7735], ["O", 0.4523, 0.615, 0.7153], ["Hf", 0.4079, 0.5451, 0.8503], ["Mg", 0.5023, 0.5121, 0.7629], ["Mg", 0.8876, 0.5228, 0.6088], ["Mg", 0.9495, 0.6977, 0.8435], ["O", 0.3171, 0.019, 0.64], ["Mg", 0.9889, 0.7429, 0.5836], ["O", 0.3731, 0.2573, 0.6997], ["Mg", 0.5349, 0.7603, 0.4825], ["O", 0.3075, 0.8796, 0.812], ["Mg", 0.0313, 0.9995, 0.948], ["Hf", 0.7489, 0.9975, 0.7106], ["Mg", 0.2915, 0.1962, 0.6449], ["Hf", 0.2114, 0.728, 0.8059], ["Mg", 0.0348, 0.4691, 0.5378], ["O", 0.0778, 0.0549, 0.5783], ["Mg", 0.8678, 0.6971, 0.9306], ["Mg", 0.4401, 0.2674, 0.8244], ["O", 0.8853, 0.1678, 0.5278], ["O", 0.2139, 0.2075, 0.8993], ["N", 0.0884, 0.044, 0.4769], ["Mg", 0.5232, 0.601, 0.6608], ["N", 0.0766, 0.8786, 0.6426], ["O", 0.9165, 0.4244, 0.6601], ["O", 0.8953, 0.3645, 0.9795], ["Hf", 0.0797, 0.984, 0.8563], ["Mg", 0.2546, 0.5491, 0.4841], ["N", 0.5855, 0.8394, 0.8111], ["Hf", 0.714, 0.7677, 0.6523], ["O", 0.9652, 0.078, 0.8172], ["Mg", 0.9384, 0.9763, 0.6152], ["Hf", 0.8922, 0.1721, 0.765], ["N", 0.0691, 0.5442, 0.4776], ["N", 0.3943, 0.6512, 0.796]]}, "definitions": "The barrier for holes is the channel's valence edge less the insulator's, and that for electrons is the insulator's conduction edge less the channel's. By our own rule, the glass's valence edge passes over one filled level for every 20 anions, which in oxides usually puts it 0.2 to 0.7 eV under the highest, and with nitrogen can put it further. Its conduction edge passes over up to as many empty levels that are spread over fewer than ten atoms.", "run_times": ["r²SCAN and HSE06 on the channel's crystal in our DFT code (8 atoms): 40 s on 16 vCPUs (AMD EPYC).", "melt, quench and vibrations of the glass with PET-MAD, 6 runs (122 atoms): 2,078 to 2,417 s each on 4 vCPUs (AMD EPYC).", "r²SCAN relaxation of the glass in our DFT code, 6 runs (122 atoms): 138 to 551 s each on 16 vCPUs (AMD EPYC).", "levels of the glass in our DFT code, once with HSE06 and twice with dielectric-dependent PBE0, 6 runs (122 atoms): 634 to 1,197 s each on 16 vCPUs (AMD EPYC).", "melt and quench of the insulator on the channel with PET-MAD, 10 runs (246 atoms): 871 to 1,387 s each on 16 vCPUs (AMD EPYC, Intel Xeon).", "r²SCAN relaxation of the stack in our DFT code, 10 runs (246 atoms): 248 to 1,042 s each on 16 vCPUs (AMD EPYC, Intel Xeon)."]}